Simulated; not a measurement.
{"formula": "NdY3S6", "space_group": "P2_1/m", "property": "infrared spectrum", "method": {"name": "r²SCAN, from the harmonic vibrations at Γ and the Born charges", "program": "our DFT code", "known_error": "In our tests of r²SCAN on 200 measured infrared and Raman lines of 41 crystals, half of the frequencies were within 1.6% and nine in ten within 7%, soft ones worst, but no intensity was compared with a measurement; none of those tests used our PAW files with 4f in the core."}, "notes": ["By symmetry, the optical modes are 20Ag + 10Bg, seen in Raman spectra alone; and 9Au + 18Bu, seen in infrared spectra alone.", "Only a few kinds of bond are examined in naming a mode's motion, so it may also stretch others.", "The lines are at their harmonic, transverse frequencies. Stability away from Γ wasn't calculated. Intensities are areas, averaged over directions and for a mole of the formula as it's written. A relative one has the largest as 100, and is null where symmetry forbids the line. Brackets give the direction of the field that is absorbed. Only the main shares of the kinetic energy are given.", "The remaining notes are on the crystal's structure and ground state.", "Nd is calculated as trivalent, with its 4f electrons held in the core, so their moment and levels are left out. Its PAW file is pslibrary's, regenerated with an added f projector that was set by agreement with VASP.", "The gap in r²SCAN is typically 20 to 30% too narrow, by our tests."], "structure": {"cell": {"a": 11.082, "b": 3.991, "c": 11.357, "beta": 108.71}, "sites": [["Nd", "2e", 0.0484, 0.25, 0.194], ["Y", "2e", 0.1615, 0.25, 0.5862], ["Y", "2e", 0.4394, 0.25, 0.3323], ["Y", "2e", 0.6809, 0.25, 0.0024], ["S", "2e", 0.1164, 0.25, 0.9628], ["S", "2e", 0.3957, 0.25, 0.5596], ["S", "2e", 0.4773, 0.25, 0.1116], ["S", "2e", 0.7371, 0.25, 0.7731], ["S", "2e", 0.8048, 0.25, 0.2513], ["S", "2e", 0.9181, 0.25, 0.5947]], "relaxed_in": "r²SCAN", "starting_structure": "a calculated one from the Materials Project"}, "values": {"infrared_active_lines": 27, "strongest_line_cm-1": 192, "its_intensity_km_per_mol": 1180, "total_intensity_km_per_mol": 5521, "highest_polar_longitudinal_frequency_cm-1": 364, "lines": [{"frequency_cm-1": 51, "symmetry": "Au (∥ b)", "relative_intensity": 0, "raman_active": false, "kinetic_energy": "Y 65%, S 31%"}, {"frequency_cm-1": 74, "symmetry": "Ag", "relative_intensity": null, "raman_active": true, "kinetic_energy": "Y 47%, Nd 38%, S 15%"}, {"frequency_cm-1": 74, "symmetry": "Bg", "relative_intensity": null, "raman_active": true, "kinetic_energy": "Nd 83%"}, {"frequency_cm-1": 75, "symmetry": "Au (∥ b)", "relative_intensity": 0, "raman_active": false, "kinetic_energy": "Y 75%, S 23%"}, {"frequency_cm-1": 76, "symmetry": "Bu (⊥ b)", "relative_intensity": 0, "raman_active": false, "kinetic_energy": "Y 47%, Nd 30%, S 24%"}, {"frequency_cm-1": 79, "symmetry": "Bg", "relative_intensity": null, "raman_active": true, "kinetic_energy": "Y 74%, S 20%"}, {"frequency_cm-1": 80, "symmetry": "Au (∥ b)", "relative_intensity": 0, "raman_active": false, "kinetic_energy": "Nd 62%, Y 29%"}, {"frequency_cm-1": 84, "symmetry": "Bu (⊥ b)", "relative_intensity": 0, "raman_active": false, "kinetic_energy": "Y 62%, Nd 22%, S 15%"}, {"frequency_cm-1": 88, "symmetry": "Bg", "relative_intensity": null, "raman_active": true, "kinetic_energy": "Y 78%, S 19%"}, {"frequency_cm-1": 89, "symmetry": "Ag", "relative_intensity": null, "raman_active": true, "kinetic_energy": "Y 66%, S 18%, Nd 16%"}, {"frequency_cm-1": 96, "symmetry": "Bg", "relative_intensity": null, "raman_active": true, "kinetic_energy": "Y 82%"}, {"frequency_cm-1": 98, "symmetry": "Ag", "relative_intensity": null, "raman_active": true, "kinetic_energy": "Y 52%, Nd 31%, S 16%"}, {"frequency_cm-1": 115, "symmetry": "Ag", "relative_intensity": null, "raman_active": true, "kinetic_energy": "Y 42%, Nd 36%, S 22%"}, {"frequency_cm-1": 116, "symmetry": "Bu (⊥ b)", "relative_intensity": 0, "raman_active": false, "kinetic_energy": "Y 56%, S 26%, Nd 19%"}, {"frequency_cm-1": 135, "symmetry": "Ag", "relative_intensity": null, "raman_active": true, "kinetic_energy": "Nd 45%, Y 42%"}, {"frequency_cm-1": 138, "symmetry": "Bu (⊥ b)", "relative_intensity": 1, "raman_active": false, "kinetic_energy": "Nd 39%, Y 39%, S 22%"}, {"frequency_cm-1": 149, "symmetry": "Ag", "relative_intensity": null, "raman_active": true, "kinetic_energy": "Y 73%, S 19%"}, {"frequency_cm-1": 149, "symmetry": "Bu (⊥ b)", "relative_intensity": 7, "raman_active": false, "kinetic_energy": "Y 59%, S 28%"}, {"frequency_cm-1": 155, "symmetry": "Ag", "relative_intensity": null, "raman_active": true, "kinetic_energy": "Y 64%, S 26%"}, {"frequency_cm-1": 163, "symmetry": "Bu (⊥ b)", "relative_intensity": 13, "raman_active": false, "kinetic_energy": "Y 62%, S 31%"}, {"frequency_cm-1": 167, "symmetry": "Ag", "relative_intensity": null, "raman_active": true, "kinetic_energy": "S 80%, Y 18%"}, {"frequency_cm-1": 183, "symmetry": "Bu (⊥ b)", "relative_intensity": 31, "raman_active": false, "kinetic_energy": "S 77%"}, {"frequency_cm-1": 189, "symmetry": "Au (∥ b)", "relative_intensity": 15, "raman_active": false, "kinetic_energy": "S 89%", "motion": "stretches Y–S"}, {"frequency_cm-1": 189, "symmetry": "Bu (⊥ b)", "relative_intensity": 36, "raman_active": false, "kinetic_energy": "S 73%, Y 25%"}, {"frequency_cm-1": 191, "symmetry": "Ag", "relative_intensity": null, "raman_active": true, "kinetic_energy": "S 57%, Y 38%"}, {"frequency_cm-1": 192, "symmetry": "Au (∥ b)", "relative_intensity": 100, "raman_active": false, "kinetic_energy": "S 76%, Y 19%", "motion": "stretches Y–S"}, {"frequency_cm-1": 201, "symmetry": "Bg", "relative_intensity": null, "raman_active": true, "kinetic_energy": "S 93%", "motion": "stretches Y–S"}, {"frequency_cm-1": 204, "symmetry": "Bu (⊥ b)", "relative_intensity": 26, "raman_active": false, "kinetic_energy": "S 85%"}, {"frequency_cm-1": 206, "symmetry": "Ag", "relative_intensity": null, "raman_active": true, "kinetic_energy": "S 71%, Y 26%"}, {"frequency_cm-1": 211, "symmetry": "Au (∥ b)", "relative_intensity": 28, "raman_active": false, "kinetic_energy": "S 76%, Y 24%", "motion": "stretches Y–S"}, {"frequency_cm-1": 211, "symmetry": "Bg", "relative_intensity": null, "raman_active": true, "kinetic_energy": "S 95%", "motion": "stretches Y–S"}, {"frequency_cm-1": 215, "symmetry": "Bu (⊥ b)", "relative_intensity": 63, "raman_active": false, "kinetic_energy": "S 79%, Y 21%", "motion": "stretches Y–S"}, {"frequency_cm-1": 217, "symmetry": "Au (∥ b)", "relative_intensity": 0, "raman_active": false, "kinetic_energy": "S 96%"}, {"frequency_cm-1": 219, "symmetry": "Bg", "relative_intensity": null, "raman_active": true, "kinetic_energy": "S 90%", "motion": "stretches Y–S"}, {"frequency_cm-1": 223, "symmetry": "Bg", "relative_intensity": null, "raman_active": true, "kinetic_energy": "S 92%", "motion": "stretches Y–S"}, {"frequency_cm-1": 224, "symmetry": "Ag", "relative_intensity": null, "raman_active": true, "kinetic_energy": "S 77%, Y 23%", "motion": "stretches Y–S"}, {"frequency_cm-1": 227, "symmetry": "Ag", "relative_intensity": null, "raman_active": true, "kinetic_energy": "S 86%", "motion": "stretches Y–S"}, {"frequency_cm-1": 230, "symmetry": "Au (∥ b)", "relative_intensity": 7, "raman_active": false, "kinetic_energy": "S 80%, Y 20%", "motion": "stretches Y–S"}, {"frequency_cm-1": 233, "symmetry": "Ag", "relative_intensity": null, "raman_active": true, "kinetic_energy": "S 85%", "motion": "stretches Y–S"}, {"frequency_cm-1": 236, "symmetry": "Bu (⊥ b)", "relative_intensity": 63, "raman_active": false, "kinetic_energy": "S 77%, Y 23%", "motion": "stretches Y–S"}, {"frequency_cm-1": 238, "symmetry": "Bu (⊥ b)", "relative_intensity": 15, "raman_active": false, "kinetic_energy": "S 75%, Y 22%", "motion": "stretches Y–S"}, {"frequency_cm-1": 247, "symmetry": "Ag", "relative_intensity": null, "raman_active": true, "kinetic_energy": "S 87%"}, {"frequency_cm-1": 248, "symmetry": "Bg", "relative_intensity": null, "raman_active": true, "kinetic_energy": "S 84%, Y 16%", "motion": "stretches Y–S"}, {"frequency_cm-1": 248, "symmetry": "Au (∥ b)", "relative_intensity": 16, "raman_active": false, "kinetic_energy": "S 88%", "motion": "stretches Y–S"}, {"frequency_cm-1": 251, "symmetry": "Bg", "relative_intensity": null, "raman_active": true, "kinetic_energy": "S 87%", "motion": "stretches Y–S"}, {"frequency_cm-1": 253, "symmetry": "Ag", "relative_intensity": null, "raman_active": true, "kinetic_energy": "S 94%", "motion": "stretches Y–S"}, {"frequency_cm-1": 257, "symmetry": "Bu (⊥ b)", "relative_intensity": 12, "raman_active": false, "kinetic_energy": "S 84%, Y 16%", "motion": "stretches Y–S"}, {"frequency_cm-1": 270, "symmetry": "Ag", "relative_intensity": null, "raman_active": true, "kinetic_energy": "S 79%, Y 19%", "motion": "stretches Y–S"}, {"frequency_cm-1": 277, "symmetry": "Bu (⊥ b)", "relative_intensity": 0, "raman_active": false, "kinetic_energy": "S 96%", "motion": "stretches Y–S"}, {"frequency_cm-1": 293, "symmetry": "Bu (⊥ b)", "relative_intensity": 2, "raman_active": false, "kinetic_energy": "S 88%", "motion": "stretches Y–S"}, {"frequency_cm-1": 297, "symmetry": "Ag", "relative_intensity": null, "raman_active": true, "kinetic_energy": "S 88%", "motion": "stretches Y–S"}, {"frequency_cm-1": 304, "symmetry": "Bu (⊥ b)", "relative_intensity": 0, "raman_active": false, "kinetic_energy": "S 79%, Y 19%", "motion": "stretches Y–S"}, {"frequency_cm-1": 306, "symmetry": "Ag", "relative_intensity": null, "raman_active": true, "kinetic_energy": "S 90%", "motion": "stretches Y–S"}, {"frequency_cm-1": 310, "symmetry": "Bu (⊥ b)", "relative_intensity": 16, "raman_active": false, "kinetic_energy": "S 86%", "motion": "stretches Y–S"}, {"frequency_cm-1": 334, "symmetry": "Bu (⊥ b)", "relative_intensity": 17, "raman_active": false, "kinetic_energy": "S 92%", "motion": "stretches Y–S"}, {"frequency_cm-1": 337, "symmetry": "Ag", "relative_intensity": null, "raman_active": true, "kinetic_energy": "S 90%", "motion": "stretches Y–S"}, {"frequency_cm-1": 349, "symmetry": "Ag", "relative_intensity": null, "raman_active": true, "kinetic_energy": "S 88%", "motion": "stretches Y–S"}]}, "ground_state": {"method": "r²SCAN", "program": "our DFT code", "energy_above_hull_meV_per_atom": 0, "magnetic_order_without_4f_moments": "none"}, "notes_on_the_results": {"notes": ["The Born charges, as means over directions and each element's atoms, are 3.89 for Nd, 3.85 for Y and −2.57 for S. A line's dipole needn't follow from the mean Born charges, since their principal values run from 3.05 to 4.58 for Y and from −3.29 to −1.84 for S."]}, "run_times": {"this_property": ["Our DFT code, r²SCAN DFPT Γ-point phonons, permittivity and Born charges with their ground state (20 atoms, 48 k-points, 336-point k-mesh for the field's response in a reduced basis): 15 min on 16 vCPUs (AMD EPYC)."]}}